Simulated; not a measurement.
{"formula": "MnN", "space_group": "Fm-3m", "property": "relaxed structure and formation energy", "method": {"name": "r²SCAN", "program": "dft", "known_error": "On magnetic metals in our tests, it missed measured formation enthalpies by 0.08 eV per atom and volumes by 2% on average. Its competing phases and elements may have used any of our builds. Put on one zero, their energies agreed within 0.13 meV per atom in nine of ten, but about one magnetic run in fifty ended in another state."}, "notes": ["A learned potential took the relaxation's first steps, and DFT finished it. No distortion of lower symmetry was looked for, except any that an order of spins or orbitals brings, so the crystal may be unstable against one.", "The hull is built from a list of measured and predicted phases of these elements, in the same method. Most of those were relaxed by a learned potential and then loosely by DFT, which in a few left the potential's cell as it was.", "In our tests the cohesive energies of 22 transition metals missed by 0.4 eV per atom on average, and a compound carries its elements' errors in proportion.", "The states at the Fermi level are averaged over about 0.1 eV.", "The formation energy is relative to antiferromagnetic δ-Mn (lower in r²SCAN than its usual form) and N₂ molecules.", "r²SCAN can give a metal moments that are too large, or that the real one lacks, and can choose the wrong order.", "r²SCAN's large moments on Mn made several metals' volumes over 5% too large in our tests."], "caution": "Some of these results are doubtful; see the notes after them.", "structure": {"cell": {"a": 4.188}, "sites": [["Mn", "4a", 0, 0, 0], ["N", "4b", 0.5, 0.5, 0.5]], "relaxed_in": "r²SCAN", "before_relaxation": {"source": "a calculated one from the Materials Project", "space_group": "Fm-3m", "cell": {"a": 4.137}, "sites": [["Mn", "4a", 0, 0, 0], ["N", "4b", 0.5, 0.5, 0.5]]}}, "values": {"formation_energy_eV_per_atom": -0.588, "energy_above_hull_meV_per_atom": 0, "cohesive_energy_eV_per_atom": 4.6, "band_gap_eV": 0.0, "states_at_fermi_level_per_eV_per_atom": 0.3, "unenhanced_sommerfeld_coefficient_mJ_per_K2_per_mol_of_atoms": 0.72, "density_g_per_cm3": 6.23, "volume_Å3_per_atom": 9.18, "magnetic_order": "antiferromagnetic", "kind_of_order_is_decided_in_this_method": true, "net_moment_μB_per_formula_unit": 0.0, "dimensions_of_bonding": 3, "is_polar": false, "nearest_neighbours_Å": {"Mn–N": 2.09}, "neighbours": {"Mn": "6 N at 2.09 Å and 12 Mn at 2.96 Å [MnN₆ octahedron]", "N": "6 Mn at 2.09 Å"}, "lowest_mixture_of_other_formulas": [{"formula": "Mn3N2", "space_group": "I4/mmm", "share_of_atoms": 0.833, "formation_energy_eV_per_atom": -0.585, "structure_is_from": "the Materials Project"}, {"formula": "N2", "space_group": "Pa-3", "share_of_atoms": 0.167, "formation_energy_eV_per_atom": -0.016, "structure_is_from": "the Materials Project"}], "energy_above_that_mixture_meV_per_atom": -97}, "measured": ["The measured magnetic order is antiferromagnetic, of type I, with moments alternating along c, by neutron diffraction, on a powder (quoted by Meinert et al., arXiv:1501.05162, 2015).", "The measured Néel temperature is about 660 K, where the cubic crystal turns tetragonal on cooling, on a slightly nitrogen-poor sample (quoted by Meinert et al., arXiv:1501.05162, 2015).", "A real order can be non-collinear, or repeat over a longer distance than any of the few arrangements that are calculated."], "notes_on_the_results": {"notes": ["Through its 6 N, Mn shares edges with 12 Mn, and corners with 6 Mn (Mn–N–Mn 180°).", "Another structure of this formula, one from the Materials Project in space group F-43m, lies 149 meV per atom above the crystal.", "Not all of this formula's structures in our list were calculated, and another may lie nearer to the crystal in energy than the one that is 149 meV per atom higher.", "The relaxed crystal is itself among the listed phases, one from the Materials Project, and the Materials Project or the COD lists a sample in its space group.", "In its magnetic order, a distortion strains the crystal by up to 1.0%, which is averaged out in the structure that is given. Before that averaging, Mn has 6 N (2 at 2.07 and 4 at 2.10 Å)."]}, "run_times": {"relaxation_and_ground_state": ["r²SCAN single point, 8 runs (spin-polarised): from 3 s (2 atoms, 8×8×8 k-mesh) to 10 s (8 atoms, 1,024 k-points, light settings) on 4 vCPUs, summing to 42 s.", "r²SCAN relaxation, 4 runs (spin-polarised): from 7 s (4 atoms, 972 k-points, 5 steps) to 21 s (2 atoms, 22×22×22 k-mesh, 6 steps) on 4 vCPUs, summing to 52 s.", "r²SCAN relaxation (4 atoms, 5,324 k-points, spin-polarised, 7 steps): 9 s on 16 vCPUs (AMD EPYC).", "r²SCAN single point with band energies (4 atoms, 5,324 k-points, bands at 481 k-points, spin-polarised): 19 s on 4 vCPUs (Intel Xeon Platinum 8375C).", "Together these used 9.9 vCPU-minutes."]}}